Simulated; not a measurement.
{"formula": "Ti5In6", "space_group": "Immm", "property": "relaxed structure and formation energy", "method": {"name": "r²SCAN", "program": "dft", "known_error": "On alloys and other crystals with few anions or none in our tests, it missed measured formation enthalpies by 0.05 eV per atom and volumes by 1.5% on average. Its competing phases and elements may have used any of our builds. Put on one zero, their energies agreed within 0.13 meV per atom in nine of ten, but about one magnetic run in fifty ended in another state."}, "notes": ["A learned potential took the relaxation's first steps, and DFT finished it. No distortion of lower symmetry was looked for, except any that an order of spins or orbitals brings, so the crystal may be unstable against one.", "The hull is built from a list of measured and predicted phases of these elements, in the same method. Most of those were relaxed by a learned potential and then loosely by DFT, which in a few left the potential's cell as it was.", "In our tests the cohesive energies of 22 transition metals missed by 0.4 eV per atom on average, and a compound carries its elements' errors in proportion.", "The states at the Fermi level are averaged over about 0.1 eV.", "A label such as Ti1 counts that element's sites, in the structure's order.", "The formation energy is relative to ω-Ti (lower in r²SCAN than its usual form) and tetragonal In.", "Our list of phases has no other structure of this formula, so none was compared.", "r²SCAN can give a metal moments that are too large, or that the real one lacks, and can choose the wrong order."], "values": {"formation_energy_eV_per_atom": -0.183, "energy_above_hull_meV_per_atom": 78, "cohesive_energy_eV_per_atom": 3.62, "band_gap_eV": 0.0, "states_at_fermi_level_per_eV_per_atom": 0.49, "unenhanced_sommerfeld_coefficient_mJ_per_K2_per_mol_of_atoms": 1.16, "density_g_per_cm3": 6.98, "volume_Å3_per_atom": 20.08, "magnetic_order": "antiferromagnetic", "kind_of_order_is_decided_in_this_method": true, "net_moment_μB_per_formula_unit": 0.0, "dimensions_of_bonding": 3, "is_polar": false, "nearest_neighbours_Å": {"Ti–In": 2.8, "In–In": 2.94}, "neighbours": {"Ti1": "8 In (4 at 2.86 and 4 at 3.15 Å) and 4 Ti at 3.05 Å [cuboctahedron]", "Ti2": "8 In (2 at 2.80, 4 at 2.88 and 2 at 3.11 Å) and 2 Ti at 2.98 Å", "Ti3": "8 In (2 at 2.94, 2 at 3.07 and 4 at 3.08 Å) and 4 Ti (2 at 2.98 and 2 at 3.05 Å) [distorted cuboctahedron]", "In1": "5 In (1 at 2.94 and 4 at 3.05 Å) and 6 Ti (2 at 2.94, 2 at 3.11 and 2 at 3.15 Å)", "In2": "7 Ti at 2.80 to 3.08 Å and 3 In (2 at 3.05 and 1 at 3.14 Å)"}, "lowest_mixture_of_other_formulas": [{"formula": "TiIn", "space_group": "P4/mmm", "share_of_atoms": 0.788, "formation_energy_eV_per_atom": -0.263, "structure_is_from": "the Materials Project"}, {"formula": "Ti2In5", "space_group": "P4/mbm", "share_of_atoms": 0.212, "formation_energy_eV_per_atom": -0.251, "structure_is_from": "the Materials Project"}], "energy_above_that_mixture_meV_per_atom": 78}, "structure": {"cell": {"a": 4.594, "b": 7.244, "c": 13.276}, "sites": [["Ti", "2a", 0, 0, 0], ["Ti", "4i", 0, 0, 0.2937], ["Ti", "4j", 0.5, 0, 0.1508], ["In", "4h", 0, 0.2027, 0.5], ["In", "8l", 0, 0.2833, 0.1505]], "relaxed_in": "r²SCAN", "before_relaxation": {"source": "a calculated one from the Alexandria database", "space_group": "Immm", "cell": {"a": 4.574, "b": 7.258, "c": 13.361}, "sites": [["Ti", "2a", 0, 0, 0], ["Ti", "4i", 0, 0, 0.2979], ["Ti", "4j", 0.5, 0, 0.15], ["In", "4h", 0, 0.2041, 0.5], ["In", "8l", 0, 0.28, 0.1529]]}}, "run_times": {"relaxation_and_ground_state": ["The learned potential PET-MAD, first guess at the structure, which DFT may not use (11 atoms): 10 s on 4 vCPUs (AMD EPYC).", "r²SCAN single point (11 atoms, 48 k-points, spin-polarised): 72 s on 4 vCPUs (Intel Xeon).", "r²SCAN relaxation, 2 runs (spin-polarised, 6 steps): 29 s (11 atoms, 192 k-points) and 66 s (22 atoms, 120 k-points) on 16 vCPUs (Intel Xeon).", "r²SCAN single point, 4 runs (11 atoms, 192 k-points, light settings): from 15 s to 70 s (spin-polarised) on 4 vCPUs (Intel Xeon), summing to 2.8 min.", "r²SCAN single point, 11 runs (spin-polarised): from 14 s (11 atoms, 288 k-points, light settings) to 69 s (22 atoms, 120 k-points, light settings) on 16 vCPUs, summing to 6.2 min.", "r²SCAN single point with band energies (22 atoms, 210 k-points, bands at 126 k-points, spin-polarised): 52 s on 16 vCPUs (AMD EPYC).", "Together these used 2.6 vCPU-hours."]}}